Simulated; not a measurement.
{"step": "Mo((CH3)3CN)2(N(CH3)2)2* + H* → Mo((CH3)3CN)2(N(CH3)2)* + HN(CH3)2*", "face": "β-Mo₂N(001)", "about": "Part of a network of reactions for the thermal atomic layer deposition of Mo2N on itself. The slab was cut from the crystal at rev-vdW-DF2's lattice (a = 4.244, c = 7.987 Å), and is 10.3 Å thick, with its lowest 67% of atoms held and Mo and N outermost. In rev-vdW-DF2 it had the lowest surface energy of 12 endings with the film's own formula, of 8 low-index faces that aren't polar, each in its smallest cell. In rev-vdW-DF2's tests of this slab with Cl, CO and an adatom, a finer k-mesh than the energies' moved an energy of adsorption by up to 0.03 eV (1.3%), a wider cell (where the site was the same) by 0.01 eV (0.4%), and more held layers by 0.01 eV (0.6%), where the percentages are of those energies' mean size. In rev-vdW-DF2 3.5% of the bulk crystal's phonon modes are imaginary, down to 125i cm⁻¹, so it may distort, though this slab didn't. By that functional's static energies this ending would take up more N wherever the film is stable, so a lone fragment here binds to a face that would probably be partly covered. Vibrations are taken on a rigid slab, so by the reduced mass the stretch of a bond to one of its N, other than H's, can be a quarter or more too low. The film is taken to be this form of the crystal, though it may grow in another, or be amorphous.", "method": "Plane-wave PAW DFT in our DFT code. rev-vdW-DF2 made the structures and vibrations, from starts that learned potentials proposed, and r²SCAN+rVV10, optB88-vdW and RPBE are single points on those structures. optB88-vdW is close kin to rev-vdW-DF2, so their agreement shows little, and RPBE has no dispersion, so it binds large fragments too weakly. A star marks what is adsorbed. Each fragment is alone in its cell on a clean face, where a film that grows is crowded and rough. Energies are electronic, with no zero-point energy unless they say so. The slab is Mo108N54, with its lowest 108 atoms held, in a cell of 1.62 nm² by 27.5 Å, with a dipole correction. Its k-mesh is 2×2 shifted for structures and 2×2 shifted for energies, which are extrapolated from a Gaussian smearing of 0.2 eV. Each energy had a search for lower electronic states. rev-vdW-DF2's also tested for a magnet, and the other methods have spin only where it found one. Wavenumbers are with the slab held still, so by the reduced mass the stretch of a bond to one of its atoms is too low, by up to about half where that atom is much the lighter. Reactants and products are each at their lowest found, and apart, from runs that aren't among those timed here. For a metal complex that any cycle doses, a whole silane, H2, O2, O3 and N2O, that is only among the forms in which it lands from the gas. Atoms count as bonded within 1.22 times the sum of their covalent radii plus 0.1 Å, and hollows of different stacking aren't told apart.", "search": "The learned potential PET-MAD began 18 scans and 40 guesses with the bonds half made, and refined the lowest, which it also tried at 24 other places. Another learned potential climbed from 32 copies of the lowest tops. DFT tried 2 of the lowest paths, and a lower one may exist. Moves between sites and conformers are taken to be faster than the step. One calculator jumped between all these structures, which is the likely cause of any warning on its trajectory's energy.", "known_errors": ["Against 15 barriers of small molecules on Ru, Rh, Ir and NiAl, derived from measurements (three are those of functionals that match molecular beams, one of them RPBE), the mean absolute error was 0.41 eV (46% of the mean size) in rev-vdW-DF2, 0.50 (55%) in r²SCAN+rVV10, 0.35 (39%) in optB88-vdW and 0.16 (18%) in RPBE. On average rev-vdW-DF2 put the 7 from the gas 0.56 eV (77%) too low, the 5 splittings on the surface 0.29 eV (31%) too low and the 3 recombinations 0.28 eV (22%) too high. In rev-vdW-DF2, 29 differences between them of over 0.2 eV (0.87 on average) were 58% off, and 86% had the right sign. So rev-vdW-DF2 missed our pass mark (0.2 eV and 25%, with differences under 50% off and 85% right in sign). RPBE met it. Trends between faces are barely tested. No measured case had a halogen, a precursor or a large ligand, or was on Mo or a silicide.", "In all 26 whole reactions that were checked against tabulated enthalpies (of metal halides, carbonyls and RuO₄), all four methods put the way from the gaseous precursor to the film too far uphill, by a mean 1.6 to 1.9 eV a molecule (47% to 57% of the mean size). Their spread doesn't show this error, and how it's shared among the steps is unknown.", "A random 162 steps were searched again on PET-MAD alone, about three times as hard and from another seed. In rev-vdW-DF2 its top was over 0.1 eV lower (about 14% of a typical barrier) in 24, and that much higher in 11. Only 10 of the lower ones were converged saddles that lead to the products, and those were at most 0.5 eV lower.", "As a test of the program alone, VASP made r²SCAN+rVV10 single points on the same structures for 1099 steps of smaller fragments without spin. Its barriers differed from our DFT code's by a mean 0.004 eV (0.6% of their mean size), and by at most 0.03."], "outcome": "The top is a saddle that was converged on DFT's forces, with a negative curvature along its mode. DFT relaxations from its two sides gave the structures before and after it. Those could stop at 0.05 eV/Å, so either may be a shelf and no true minimum. It's the highest point of a path of several stages, not all of which DFT followed.", "top_above_the_reactants_eV": {"rev-vdW-DF2": 1.71, "r²SCAN+rVV10": 1.79, "optB88-vdW": 1.69, "RPBE": 1.62, "range": "0.17 eV, 10% of their mean size (0.10 eV without RPBE)"}, "reaction_energy_eV": {"rev-vdW-DF2": -0.07, "r²SCAN+rVV10": -0.02, "optB88-vdW": -0.1, "RPBE": -0.82, "range": "0.80 eV, 317% of their mean size (0.08 eV without RPBE)", "signs": "too near zero to tell"}, "rates": {"about": "By transition-state theory, at kT/h over the highest in free energy of the top and the two sides, with no tunnelling, diffusion or count of equivalent paths. Where two fragments meet, a constant is per site, and is to be multiplied by both coverages. The adsorbate's atoms vibrate harmonically on a rigid slab, with imaginary modes and those under 50 cm⁻¹ raised to that, which understates the entropy of what is loosely bound.", "°C": [200, 300, 400], "forward": {"rev-vdW-DF2_zero_point_change_to_the_top_eV": 0.04, "rev-vdW-DF2_prefactor_over_the_top_at_300_°C_per_s": "1.3e+13", "log10_rate_constant_per_s": {"rev-vdW-DF2": [-5.6, -2.3, 0.0], "r²SCAN+rVV10": [-6.4, -3.0, -0.6], "optB88-vdW": [-5.4, -2.1, 0.2], "RPBE": [-4.6, -1.4, 0.7], "range": [1.8, 1.6, 1.3], "range_without_RPBE": [1.0, 0.9, 0.8]}}, "backward": {"rev-vdW-DF2_zero_point_change_to_the_top_eV": -0.15, "rev-vdW-DF2_prefactor_over_the_top_at_300_°C_per_s": "7.5e+11", "log10_rate_constant_per_s": {"rev-vdW-DF2": [-5.5, -2.5, -0.3], "r²SCAN+rVV10": [-5.9, -2.8, -0.6], "optB88-vdW": [-5.7, -2.6, -0.4], "RPBE": [-12.6, -8.3, -5.3], "range": [7.1, 5.8, 5.0], "range_without_RPBE": [0.4, 0.3, 0.3]}}}, "in_rev-vdW-DF2": {"apart": {"Mo((CH3)3CN)2(N(CH3)2)2*": "Mo to 4 Mo; N to 1 Mo (×4)", "H*": "H to 4 Mo", "Mo((CH3)3CN)2(N(CH3)2)*": "Mo to 4 Mo; N to 1 Mo (×3)", "HN(CH3)2*": "N to 1 Mo"}, "along_the_path": {"before": {"eV_against_the_top_on_the_structures_mesh": -1.63, "parting_Mo1–N34_Å": 2.2, "forming_N34–H48_Å": 2.85, "bonded": "Mo to 4 Mo; N to 1 Mo (×4); H to 4 Mo"}, "top": {"eV_against_the_top_on_the_structures_mesh": 0.0, "parting_Mo1–N34_Å": 2.38, "forming_N34–H48_Å": 1.29, "bonded": "Mo to 4 Mo; N to 1 Mo (×4); H to 1 Mo"}, "after": {"eV_against_the_top_on_the_structures_mesh": -0.14, "parting_Mo1–N34_Å": 2.47, "forming_N34–H48_Å": 1.06, "bonded": "Mo to 4 Mo; N to 1 Mo (×3); H to 1 Mo"}}, "at_the_top": {"bonds_to_the_slab_Å": {"Mo1–Mo(s)": [2.78, 2.79, 2.92, 2.92], "N15–Mo(s)": [2.05], "N29–Mo(s)": [2.04], "N34–Mo(s)": [2.35], "N43–Mo(s)": [2.19], "H48–Mo(s)": [1.86]}, "own_bonds_Å": {"C2–C6": 1.55, "C6–C7": 1.55, "C6–C11": 1.54, "Mo1–N15": 2.0, "C6–N15": 1.49, "C16–C20": 1.55, "C20–C21": 1.55, "C20–C25": 1.54, "Mo1–N29": 2.0, "C20–N29": 1.49, "Mo1–N34": 2.38, "C30–N34": 1.48, "N34–C35": 1.48, "Mo1–N43": 2.22, "C39–N43": 1.46, "N43–C44": 1.46, "N34–H48": 1.29}, "bader_charge_e": -1.26, "bader_charges_e": {"Mo1": 1.27, "C2": 0.02, "C6": 0.36, "C7": -0.0, "C11": 0.02, "N15": -1.13, "C16": -0.01, "C20": 0.36, "C21": 0.02, "C25": 0.02, "N29": -1.13, "C30": 0.29, "N34": -1.01, "C35": 0.29, "C39": 0.3, "N43": -1.07, "C44": 0.3}, "work_function_eV": {"clean": 4.16, "with_it": 3.11}, "d_band_centre_of_the_bonded_atoms_when_clean_eV": -0.31, "largest_move_of_a_slab_atom_Å": 0.19, "wavenumbers_cm-1": "894i 59 63 80 83 90 99 119 123 138 157 160 172 187 189 197 198 208 210 219 220 233 236 259 262 266 270 277 285 299 301 314 324 342 355 365 370 372 403 417 419 444 503 514 518 523 537 543 562 574 758 764 866 867 873 875 880 896 899 910 912 936 943 979 980 998 1001 1009 1016 1049 1085 1097 1114 1126 1132 1133 1146 1155 1159 1177 1178 1192 1201 1288 1292 1309 1312 1341 1348 1349 1367 1375 1385 1389 1400 1403 1413 1414 1417 1419 1423 1426 1427 1429 1432 1436 1439 1443 1447 1452 1461 1465 1475 1615 2717 2725 2760 2780 2825 2832 2868 2873 2884 2886 2939 2940 2965 2966 2978 2980 2983 2985 2999 2999 3022 3030 3052 3057 3063 3069 3112 3121 3176 3183", "structure_Å": "Mo1 0.00 0.00 1.81; C2 1.23 3.92 3.02; H3 1.50 4.25 1.99; H4 2.10 3.42 3.46; H5 1.05 4.84 3.60; C6 -0.04 3.05 3.00; C7 -1.19 4.07 2.77; H8 -1.06 4.54 1.77; H9 -1.12 4.88 3.51; H10 -2.20 3.65 2.86; C11 -0.22 2.40 4.39; H12 -0.21 3.17 5.18; H13 -1.18 1.86 4.45; H14 0.59 1.69 4.59; N15 0.01 1.99 1.96; C16 -1.26 -4.07 2.69; H17 -2.27 -3.64 2.68; H18 -1.27 -4.88 3.44; H19 -1.05 -4.57 1.71; C20 -0.12 -3.07 2.98; C21 1.15 -3.96 3.04; H22 0.93 -4.89 3.58; H23 1.47 -4.26 2.02; H24 2.00 -3.48 3.54; C25 -0.34 -2.45 4.37; H26 -1.28 -1.90 4.41; H27 -0.36 -3.23 5.15; H28 0.48 -1.75 4.61; N29 -0.02 -2.00 1.96; C30 2.91 1.15 2.79; H31 4.02 1.08 2.84; H32 2.63 2.05 2.23; H33 2.51 1.19 3.81; N34 2.37 -0.03 2.09; C35 2.84 -1.23 2.82; H36 2.54 -2.12 2.26; H37 2.41 -1.25 3.83; H38 3.95 -1.21 2.90; C39 -2.92 1.19 2.44; H40 -3.99 1.18 2.09; H41 -2.44 2.10 2.11; H42 -2.98 1.17 3.55; N43 -2.21 0.02 1.92; C44 -2.95 -1.12 2.46; H45 -4.01 -1.10 2.09; H46 -2.48 -2.05 2.15; H47 -3.01 -1.08 3.56; H48 3.28 -0.10 1.19; Mo(s) -2.06 0.01 -0.26; Mo(s) 2.09 0.00 -0.24; Mo(s) 0.04 2.05 -0.09; Mo(s) 0.02 -2.04 -0.09"}}, "notes": ["Whatever has over nine atoms other than H is in a wider cell than the rest. Each energy is taken against its own cell's clean slab."], "doubts": ["Some of these results are doubtful; see the notes after them."], "notes_on_the_results": {"doubts": ["Mo((CH3)3CN)2(N(CH3)2)* had the program's warning on its electronic state: density in vacuum.", "The top had the program's warning on its electronic state: density in vacuum."]}, "run_times": ["a search for a fragment's poses with the learned potential PET-MAD (209 atoms): 6,008 s on 16 vCPUs (Intel Xeon).", "a search for a step's saddles with the learned potential PET-MAD (210 atoms): 4,179 s on 16 vCPUs (AMD EPYC).", "rev-vdW-DF2 search for a saddle and its ends in our DFT code, with the learned potential PET-MAD choosing the steps (210 atoms): 3,179 s on 16 vCPUs (AMD EPYC).", "rev-vdW-DF2 relaxation of a slab in our DFT code (162 atoms): 446 s on 16 vCPUs (Intel Xeon).", "rev-vdW-DF2 single point on a slab in our DFT code, with a search for lower electronic states, 3 runs (162 to 210 atoms): 73 to 1,187 s each on 16 vCPUs (AMD EPYC, Intel Xeon).", "r²SCAN+rVV10 single point on a slab in our DFT code, with a search for lower electronic states, 2 runs (162 to 210 atoms): 229 to 593 s each on 16 vCPUs (AMD EPYC).", "optB88-vdW single point on a slab in our DFT code, with a search for lower electronic states, 2 runs (162 to 210 atoms): 88 to 128 s each on 16 vCPUs (AMD EPYC, Intel Xeon).", "RPBE single point on a slab in our DFT code, with a search for lower electronic states, 2 runs (162 to 210 atoms): 68 to 133 s each on 16 vCPUs (AMD EPYC).", "searches for saddles and their ends with a learned potential, and not DFT (210 atoms): 16 s on one shared H100.", "rev-vdW-DF2 force constants of an adsorbate by finite differences in our DFT code, 8 runs (210 atoms): 1,941 to 4,022 s each on 16 vCPUs (AMD EPYC, Intel Xeon)."]}